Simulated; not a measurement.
{"formula": "SrIrO3", "space_group": "C2/c", "property": "barrier to an atom's migration", "of": {"atom": "O", "mechanism": "vacancy", "path": "the easiest"}, "method": {"name": "r²SCAN in a supercell, on paths from nudged elastic bands in the learned potential PET-OMat", "program": "The DFT code, with UPET 0.3.1 and ASE 3.30 for the paths", "known_error": ""}, "notes": ["The barrier is the least energy, above the lowest form of one isolated vacancy, at which the hops that were found join into an endless path. The energy to make the vacancy, its binding to other defects, and zero-point motion are left out.", "The supercell has 90 atoms and repeats every 9.6 Å, with the crystal's lattice held. The vacancy is neutral, since the crystal comes out as a metal. If the real one has a gap, its vacancy may be charged, and have another barrier.", "The potential's own figures and the size corrections come from structures that the learned potential PET-OMat relaxed and DFT didn't. The potential was trained on PBE.", "Each energy has its own size correction, for the strain between the defect and its periodic copies, which the potential finds in a cell of 270 atoms.", "The limiting hop is that of DFT's path, and needn't be the one that sets the potential's own barrier.", "An element's sites are numbered in the order in which the structure lists them.", "The search follows a limited number of forms and hops, and can miss a lower path.", "Fixed settings of the search for hops, unless a run says otherwise: BFGS relaxes the defect's forms to 0.015 eV/Å or for 150 steps, whichever comes first. Each hop is first relaxed halfway along, in up to 5 of the roomiest ways past the atoms in between. Only hops that may bear on a barrier, and a few more, get a band, by one of those ways. Another way gets one only if its middle lies below that band's top, so a lower way can be missed. A band starts with 5 to 9 images between its ends, and has springs of 1 eV/Å² and the improved tangent. FIRE moves it to 0.3 eV/Å or for 25 steps, and then, with its top image climbing and looser limits for the others, to 0.04 eV/Å or for 80 steps. A band that passes a resting place is split there. A top image that hasn't settled is then moved on its own, by BFGS. A hop is given up if its ends relax to other places, if over 0.12 eV/Å is left on its top image, or if an atom jumps over 2.2 Å between images. In a larger cell BFGS relaxes each form and saddle to 0.01 eV/Å or for 110 steps, with a saddle kept from moving along its unstable mode, or along its band if none is found. It counts as lost there if its fastest atom's distance to one of its 4 nearest neighbours changes by over 0.3 Å. Any band still running 120 minutes into the search is stopped, and so is any relaxation at 180 minutes.", "Fixed settings of the denser bands in PET-OMat: up to 12 hops that still have no saddle, and may decide the easiest path or the barrier that was asked for, get such bands from two starts, and keep the lower. Those have 7 to 35 images between their ends, whatever number the run has set, and springs of 5 eV/Å². FIRE moves them whole for up to 250 steps, and only then do their top images climb, by BFGS. They are given up 220 minutes into the search, and in this potential the search's other two limits on time are 180 minutes longer than usual.", "Fixed settings of DFT's correction of a hop: it takes up to 10 quasi-Newton steps, which start from the potential's force constants and move no atom over 0.2 Å. They end once the next is predicted to change the energy by under 0.02 eV, or 0.06 after the last that is allowed, and that change is added. A saddle whose first forces reach 0.15 eV/Å (rms) is also tested by a step off it, if any step is left.", "The values leave out spin–orbit coupling.", "The remaining notes are on the crystal's structure and ground state.", "A real form can lie above another if it is made at high pressure or temperature. DFT can also misrank two forms, as r²SCAN puts rutile above anatase, and hcp Co above bcc.", "Without a U, r²SCAN can turn an insulating oxide or halide with moments into a metal.", "r²SCAN can give a metal moments that are too large, or that the real one lacks, and can choose the wrong order."], "caution": "Some of these results are doubtful; see the notes after them.", "values": {"barrier_eV": 1.82, "path_crosses_the_crystal": "along [1 0 −1]", "hops_calculated_in_DFT": [{"between": "O2 and O3", "length_Å": 2.89, "saddle_above_the_lowest_form_eV": 1.77}, {"between": "O2 and O3", "length_Å": 2.83, "direction": "along ⟨110⟩", "saddle_above_the_lowest_form_eV": 1.8}, {"between": "O5 and O2", "length_Å": 2.94, "saddle_above_the_lowest_form_eV": 1.82}, {"between": "O5 and O4", "length_Å": 3.03, "saddle_above_the_lowest_form_eV": 1.84}, {"between": "O3 and O4", "length_Å": 2.82, "saddle_above_the_lowest_form_eV": 1.87}, {"between": "O2 and O4", "length_Å": 2.94, "saddle_above_the_lowest_form_eV": 1.88}, {"between": "O2 and O4", "length_Å": 2.86, "saddle_above_the_lowest_form_eV": 1.92}, {"between": "O5 and O2", "length_Å": 2.76, "saddle_above_the_lowest_form_eV": 1.99}, {"between": "O5 and O3", "length_Å": 2.78, "saddle_above_the_lowest_form_eV": 2.02}, {"between": "O2 and O4", "length_Å": 2.78, "saddle_above_the_lowest_form_eV": 2.07}, {"between": "O3 and O4", "length_Å": 2.99, "saddle_above_the_lowest_form_eV": 2.11}], "neighbours_of_the_moving_atom": {"at_the_limiting_saddle": "1 Ir at 1.82 Å and 2 Sr at 2.32 to 2.42 Å", "nearest_other_atom_there": "O at 2.71 Å", "nearest_Ir_there_had_they_not_moved": "1.94 Å", "nearest_Ir_when_it_is_on_its_lattice_site": "2 at 2.00 Å"}, "size_correction_in_the_barrier_eV": -0.05, "by_the_learned_potential_alone": {"barrier_eV": 1.73, "energies_along_the_limiting_hop_without_size_correction_eV": [0.0, 0.13, 0.48, 1.45, 1.8, 1.03, 0.28], "limiting_hop_bows_by_Å": 0.5}}, "structure": {"cell": {"a": 5.612, "b": 9.569, "c": 14.219, "beta": 93.4}, "sites": [["Sr", "4e", 0, 0.0079, 0.25], ["Sr", "8f", 0.0156, 0.3337, 0.6003], ["Ir", "4a", 0, 0, 0], ["Ir", "8f", 0.021, 0.336, 0.1538], ["O", "4e", 0, 0.4953, 0.25], ["O", "8f", 0.0773, 0.1491, 0.094], ["O", "8f", 0.1738, 0.0939, 0.8999], ["O", "8f", 0.1972, 0.403, 0.455], ["O", "8f", 0.231, 0.2644, 0.2646]], "relaxed_in": "r²SCAN", "starting_structure": "a calculated one from the Materials Project"}, "ground_state": {"method": "r²SCAN", "program": "dft", "energy_above_hull_meV_per_atom": 36, "magnetic_order": "ferromagnetic"}, "notes_on_the_results": {"notes": ["As the potential relaxes it, without DFT, the vacancy is lowest at O5. It is 0.26 eV higher at O2, 0.41 eV higher at O1, 0.48 eV higher at O3 and 0.49 eV higher at O4.", "The path also needs 1 other kind of hop, with a lower saddle, which this calculation left to the potential.", "The supercell's net moment is 18.0 μB with the vacancy at rest, and 16.0 at the saddle. Each was started from one pattern of spins, and other states of the spins or orbitals, which weren't searched, could shift the barrier.", "On the potential's vacancy and saddle, r²SCAN found forces of 0.14 eV/Å (rms). Relaxing them in r²SCAN moved atoms by up to 0.08 Å. That took 1 step for the vacancy and 3 steps for the saddle.", "Of 31 candidate hops, the potential has a finished band for 19. With no correction for the cell's size, it has the limiting hop's top at 1.80 eV. The lowest hops that this calculation left to the potential are one from O5 to O1, of 2.56 Å, with its top at 1.40 eV; one from O2 to O3, of 2.72 Å along ⟨110⟩, at 2.06 eV; one from O5 to O5, of 2.60 Å in the ac plane, at 2.08 eV. Those with no finished band include one from O5 to O1, of 3.00 Å, whose roughly relaxed middle lies at 2.64 eV.", "Joining hops into one network in all three directions takes 1.86 eV, by a calculation that rests partly on structures which only the potential relaxed.", "To the potential this lattice is squeezed, with a mean pressure of 4.7 GPa, which can shift its own values. PET-OMat takes no spins as input, and learned mostly from parallel ones.", "In the supercell the potential has 1.73 eV for the saddle that limits its own easiest path, and on the same structures, with no atom moved, a second potential, MACE-MPA-0, has 1.93 eV.", "The remaining notes are on the crystal's structure and ground state.", "The crystal lies 36 meV per atom above another structure of this formula, one built by analogy with a form of CaIrO₃, in space group Cmcm.", "The ground state leaves out spin–orbit coupling, which is strong on Ir, and can change or remove the moments, and with them the order and any gap.", "A further run with spin–orbit coupling ended with markedly other moments than the ground state's, which may or may not be the coupling's doing."]}, "run_times": {"this_property": ["The learned potential PET-OMat, relaxations and nudged elastic bands for a vacancy's hops, then single points of the smaller cell in MACE-MPA-0 (89 atoms, at least 19 paths, minima and saddles relaxed again with 269 atoms): 34 min on 16 vCPUs (AMD EPYC).", "The learned potential PET-OMat, finite-difference Hessian to precondition DFT's steps, 12 runs (89 atoms): 56 to 89 s each on 4 vCPUs, summing to 15 min.", "r²SCAN single point, 41 runs (89 atoms, 48 k-points, spin-polarised): 4.4 to 8.9 min each on 16 vCPUs (AMD EPYC), summing to 4.1 h.", "Together these used 75 vCPU-hours."]}}